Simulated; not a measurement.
{"formula": "Ba2MgSb2", "space_group": "Cmc2_1", "property": "Pockels effect", "method": {"name": "r²SCAN perturbation theory for χ⁽²⁾, the Raman tensors and the Born charges, and r²SCAN+rVV10 finite displacements for the vibrations at Γ, in a clamped cell at 0 K and at low optical frequency", "program": "The DFT code, with our own scripts for combining those by Veithen, Gonze and Ghosez's formula", "known_error": "In our tests on three crystals whose gaps in r²SCAN are under 1.5 eV, CdSe's r was 0.9 times the measured one, GaAs's 1.4 times, and CuCl's had the wrong sign."}, "notes": ["r is in Voigt's notation, with x, y and z along a, b and c. Symmetry gives the entries that aren't listed, and all change sign in the inverted crystal.", "Each largest value is over all polarisations of the light and directions of the field. The field's sense, which isn't given, is the one that makes r positive, and its parts' signs follow that.", "A field E changes the refractive index n by −n³rE/2.", "The values leave out spin–orbit coupling.", "The remaining notes are on the crystal's structure and ground state.", "Without spin–orbit coupling, a narrow gap in r²SCAN+rVV10 of a compound of Sb, Te, Hg or Tl can be too wide as well as too narrow.", "With spin–orbit coupling a gap in r²SCAN+rVV10 is usually too narrow, so it needn't be nearer the real one than the gap without."], "values": {"largest_r_pm_per_V": 2.08, "largest_n3r_pm_per_V": 53.8, "largest_n3r_over_the_permittivity_along_the_field_pm_per_V": 3.63, "of_the_largest_r": {"light_polarised": "along c", "field": "along c", "electrons_part_pm_per_V": 0.23, "ions_part_pm_per_V": 1.86, "clamped_permittivity_along_the_field": 14.8, "vibrations_that_give_most": [{"frequency_cm-1": 99, "part_pm_per_V": 0.95, "kinetic_energy": "66% on Sb and 32% on Ba"}, {"frequency_cm-1": 151, "part_pm_per_V": 0.62, "kinetic_energy": "85% on Mg and 14% on Sb"}, {"frequency_cm-1": 107, "part_pm_per_V": 0.41, "kinetic_energy": "50% on Sb and 46% on Ba"}]}, "r_pm_per_V": {"r33": -2.08, "r23": 1.9, "r42": 1.46, "r13": 0.33, "r51": -0.14}, "electrons_parts_pm_per_V": {"r33": -0.23, "r23": 0.51, "r42": 0.48, "r13": -0.21, "r51": -0.22}, "ions_parts_pm_per_V": {"r33": -1.86, "r23": 1.39, "r42": 0.98, "r13": 0.54, "r51": 0.08}, "refractive_indices_for_light_polarised": {"along a": 2.993, "along b": 2.879, "along c": 2.955}}, "structure": {"cell": {"a": 4.901, "b": 18.34, "c": 8.477}, "sites": [["Ba", "4a", 0, 0.0351, 0], ["Ba", "4a", 0, 0.2049, 0.3244], ["Mg", "4a", 0, 0.408, 0.1448], ["Sb", "4a", 0, 0.1673, 0.7211], ["Sb", "4a", 0, 0.4393, 0.7956]], "relaxed_in": "r²SCAN+rVV10", "starting_structure": "a calculated one from the Open Quantum Materials Database"}, "ground_state": {"method": "r²SCAN+rVV10", "program": "dft", "energy_above_hull_meV_per_atom": 5, "magnetic_order": "none"}, "notes_on_the_results": {"notes": ["The electrons' response keeps r²SCAN's own gap, which is about 1.0 eV on its k-mesh, though a mesh can miss the band edges. The cell is clamped, as above its acoustic resonances, so the part that a piezoelectric strain adds is left out.", "The product n³r is largest for about the same light and field as r.", "The ratio of n³r to the clamped permittivity along the field is largest for about the same light and field as r.", "The remaining notes are on the crystal's structure and ground state.", "The crystal lies 5 meV per atom above another structure of this formula, one built by analogy with a form of Ba₂ZnSb₂, in space group Ibam."]}, "run_times": {"this_property": ["r²SCAN DFPT Raman tensors and χ⁽²⁾ with their ground state (10 atoms, 75 k-points, 405-point k-mesh for the density and further k-points of its own for the field's response): 16 min on 16 vCPUs (Intel Xeon).", "r²SCAN+rVV10 finite-difference Γ-point phonons with their ground state (10 atoms, 60 k-points): 2.6 min on 16 vCPUs (Intel Xeon).", "r²SCAN DFPT permittivity and Born charges with their ground state (10 atoms, 60 k-points, 225-point k-mesh for the density and further k-points of its own for the field's response): 85 s on 16 vCPUs (Intel Xeon).", "Together these used 5.4 vCPU-hours."]}}